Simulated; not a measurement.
{"formula": "BaAu2GeSeS3", "space_group": "P1", "property": "Seebeck coefficient against doping and temperature", "of": {"carriers": "electrons"}, "method": {"name": "Boltzmann equation at a constant relaxation time, on HSE06's bands with spin–orbit coupling, as our own script fitted them to its levels and r²SCAN's", "program": "The DFT code and BoltzTraP2 26.3.1", "known_error": "In our tests on 16 doped crystals with gaps under 1 eV in r²SCAN, it missed 66 measured coefficients by 20 μV/K in the median, and nine in ten by under 70."}, "notes": ["BoltzTraP2 interpolated the bands from 377 k-points that symmetry leaves distinct, and misses further points near the edges by about 1 meV.", "Each mass is that of one parabolic band with as many electrons and the same conductivity or Seebeck coefficient.", "The values without an axis are for grains of all orientations side by side. In so low a symmetry the axes are the conductivity's principal ones, which are found anew at each doping and temperature.", "While one sign of carrier conducts, the coefficient depends on how the relaxation time changes with energy, and not on its length. The second set of values has scattering in proportion to the density of states, which in doped crystals missed measurements by more, nearly always falling short, and sometimes had the wrong sign.", "Doping only moves the Fermi level in the static crystal's bands, which is crude at 10²¹ per cm³. Phonon drag and polarons are left out, and whether the crystal can be so doped or so heated isn't calculated."], "caution": "The crystal's structure or ground state is in some doubt; see the notes after the results.", "values": {"net_doping_per_cm3": [1e+18, 1e+19, 1e+20, 1e+21], "seebeck_coefficient_microvolt_per_K": {"300 K": [-366, -186, -79, -29], "600 K": [-489, -298, -140, -53], "900 K": [-562, -367, -190, -73]}, "seebeck_coefficient_with_scattering_by_density_of_states_microvolt_per_K": {"300 K": [-299, -115, -34, 35], "600 K": [-396, -205, -69, 32], "900 K": [-464, -270, -106, 19]}, "seebeck_coefficient_by_axis_microvolt_per_K": {"best conducting": {"300 K": [-363, -182, -75, -35], "600 K": [-483, -292, -136, -62], "900 K": [-559, -364, -189, -82]}, "second": {"300 K": [-364, -183, -84, -27], "600 K": [-485, -293, -148, -49], "900 K": [-569, -375, -197, -69]}, "third": {"300 K": [-371, -194, -77, -25], "600 K": [-502, -311, -136, -47], "900 K": [-561, -364, -184, -66]}}, "conductivity_over_relaxation_time_1e18_per_ohm_m_s": {"300 K": [0.083, 0.81, 7.0, 44], "600 K": [0.075, 0.73, 6.6, 41], "900 K": [0.066, 0.65, 6.0, 37]}, "conductivity_over_relaxation_time_by_axis_1e18_per_ohm_m_s": {"best conducting": {"300 K": [0.1, 1.0, 8.1, 51], "600 K": [0.089, 0.87, 7.6, 48], "900 K": [0.077, 0.76, 6.9, 44]}, "second": {"300 K": [0.08, 0.78, 6.5, 45], "600 K": [0.07, 0.69, 6.3, 42], "900 K": [0.061, 0.61, 5.8, 37]}, "third": {"300 K": [0.066, 0.66, 6.3, 36], "600 K": [0.065, 0.64, 6.0, 34], "900 K": [0.059, 0.59, 5.3, 30]}}, "undoped_seebeck_coefficient_microvolt_per_K": {"900 K": -138}, "undoped_seebeck_coefficient_with_scattering_by_density_of_states_microvolt_per_K": {"900 K": -207}, "undoped_seebeck_coefficient_by_axis_microvolt_per_K": {"best conducting": {"900 K": 131}, "second": {"900 K": -100}, "third": {"900 K": -554}}, "undoped_conductivity_over_relaxation_time_1e18_per_ohm_m_s": {"900 K": 0.00055}, "undoped_conductivity_over_relaxation_time_by_axis_1e18_per_ohm_m_s": {"best conducting": {"900 K": 0.00066}, "second": {"900 K": 0.00053}, "third": {"900 K": 0.00047}}, "undoped_carriers_of_each_sign_per_cm3": {"900 K": 4700000000000000.0}, "fermi_level_above_the_conduction_band_bottom_eV": {"300 K": [-0.04, 0.03, 0.17, 0.49], "600 K": [-0.15, -0.02, 0.14, 0.47], "900 K": [-0.29, -0.11, 0.1, 0.43]}, "conductivity_mass_in_electron_masses": {"300 K": [0.34, 0.35, 0.4, 0.64], "600 K": [0.38, 0.38, 0.43, 0.68], "900 K": [0.43, 0.43, 0.47, 0.76]}, "seebeck_mass_in_electron_masses": {"300 K": [0.37, 0.39, 0.59, 0.97], "600 K": [0.48, 0.5, 0.6, 0.9], "900 K": [0.57, 0.58, 0.63, 0.84]}, "highest_power_factor_over_relaxation_time_1e10_W_per_m_K2_s": {"300 K": 4.3, "600 K": 13, "900 K": 24}, "doping_at_that_power_factor_per_cm3": {"300 K": 9e+19, "600 K": 1e+20, "900 K": 3e+20}, "seebeck_coefficient_at_that_power_factor_microvolt_per_K": {"300 K": -84, "600 K": -119, "900 K": -131}, "with_a_coefficient_of_at_least_100_microvolt_per_K": {"highest_power_factor_over_relaxation_time_1e10_W_per_m_K2_s": {"300 K": 4.2}, "doping_at_that_power_factor_per_cm3": {"300 K": 6e+19}, "seebeck_coefficient_at_that_power_factor_microvolt_per_K": {"300 K": -101}}, "gap_of_these_bands_eV": 1.44}, "structure": {"cell": {"a": 6.446, "b": 6.433, "c": 6.47, "alpha": 77.91, "beta": 59.81, "gamma": 61.16}, "sites": [["Ba", "1a", 0, 0, 0], ["Au", "1a", 0.4932, 0.3255, 0.6812], ["Au", "1a", 0.5015, 0.6955, 0.3339], ["Ge", "1a", 0.9923, 0.502, 0.512], ["Se", "1a", 0.3791, 0.4968, 0.1607], ["S", "1a", 0.0283, 0.5038, 0.8389], ["S", "1a", 0.6373, 0.8373, 0.5223], ["S", "1a", 0.9596, 0.1734, 0.5017]], "relaxed_in": "r²SCAN+rVV10", "starting_structure": "a calculated one from the Open Quantum Materials Database"}, "ground_state": {"method": "r²SCAN+rVV10", "program": "dft", "energy_above_hull_meV_per_atom": 32, "magnetic_order": "none"}, "notes_on_the_results": {"notes": ["The bands are r²SCAN's, corrected by a fit to HSE06's own levels at 44 k-points. Near the edges the fit misses a point that is left out of it by about 7 meV, on average.", "The bands have a gap of 1.44 eV, against a gap of 0.98 eV in r²SCAN with spin–orbit coupling.", "Within 0.3 eV of their bottom, the conduction bands have minima at Γ (one valley) and at the zone-boundary point k = (0, 0.5, −0.5) (one valley, 0.10 eV higher). Here k is in the reciprocal axes of the conventional cell. Valleys with a barrier of under 15 meV between them count as one.", "The undoped values hang on the gap, and the coefficient above all on the assumption that electrons and holes have the same relaxation time. At 900 K they hold only for a perfect crystal, since a real one's defects can outnumber so few carriers. At 300 and 600 K the gap is too wide for the sums to give them.", "The highest power factor is sought among the dopings of 10¹⁷ to 10²¹ per cm³ that give the coefficient the carriers' own sign, and leave the Fermi level within 0.5 eV of the gap. At 300 K its coefficient is under 100 μV/K in size, so the carriers' own conduction of heat would leave a poor thermoelectric.", "The remaining notes are on the crystal's structure and ground state.", "At its size, the gap in r²SCAN+rVV10 is typically 20 to 40% too narrow, by our tests, and can be under half the real one."]}, "run_times": {"this_property": ["r²SCAN single point (8 atoms, 4×4×4 k-mesh): 15 s on 4 vCPUs (AMD EPYC).", "r²SCAN single point (8 atoms, 6×6×6 k-mesh): 18 s on 16 vCPUs (AMD EPYC).", "r²SCAN single point with band energies (8 atoms, 4×4×4 k-mesh, bands at 228 k-points): 18 s on 16 vCPUs (AMD EPYC).", "r²SCAN single point with band energies (8 atoms, 4×4×4 k-mesh, bands at 30 k-points): 19 s on 4 vCPUs (AMD EPYC).", "r²SCAN+SOC single point with band energies, 4 runs (8 atoms, 4×4×4 k-mesh): from 16 s (bands at 14 k-points) to 95 s (bands at 149 k-points) on 16 vCPUs, summing to 3.4 min.", "Gaussian-process model of a hybrid's correction to the bands, 3 runs: 2 s each on 4 vCPUs (AMD EPYC), summing to 6 s.", "HSE06+SOC single point with band energies, 2 runs (8 atoms, 3×3×3 k-mesh, light settings): 95 s (bands at 12 k-points) and 2.3 min (bands at 18 k-points) on 16 vCPUs (AMD EPYC).", "BoltzTraP2, band interpolation and Boltzmann transport (8 atoms, 6 bands, 377 irreducible k-points): 11 s on 4 vCPUs (AMD EPYC).", "BoltzTraP2, band interpolation and search for valleys (8 atoms, 6 bands, 377 irreducible k-points): 7 s on 4 vCPUs (AMD EPYC).", "Together these used 2.2 vCPU-hours."]}}